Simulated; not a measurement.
{"formula": "NaCuMnSe2S", "space_group": "Cmcm", "property": "electric field gradients and quadrupole couplings", "method": {"name": "r²SCAN", "program": "dft", "known_error": "In our tests on 74 crystals, none a known magnet or with a U, 83 quadrupole couplings lay typically 10% from the measured ones, but small ones can be far off, and in four salts with nearly degenerate d orbitals Fe's Mössbauer splittings were mostly 1.6 to 3 times too large."}, "notes": ["The gradients are for atoms at rest. Vzz is the tensor's principal value of largest size. A coupling is the size of eQVzz/h, for the isotope's tabulated quadrupole moment Q (Stone, IAEA, INDC(NDS)-0833, 2021).", "The gradients are those of the magnetic state, whose order, uneven filling of the orbitals or slight distortion can give a site a gradient or an asymmetry that the structure's symmetry forbids. Where it makes a site's atoms differ, the largest is given. An NQR line leaves out the hyperfine field of that order, which would split it.", "The remaining notes are on the crystal's structure and ground state.", "Without a U, r²SCAN can turn an insulating sulfide or selenide with moments into a metal, as r²SCAN did GaV₄S₈ in our tests, though most such metals had no gap in HSE06 either.", "r²SCAN can give a metal moments that are too large, or that the real one lacks, and can choose the wrong order."], "caution": "Some of these results are doubtful; see the notes after them.", "structure": {"cell": {"a": 3.661, "b": 12.951, "c": 9.812}, "sites": [["Na", "4c", 0, 0.2633, 0.25], ["Cu", "4c", 0, 0.543, 0.25], ["Mn", "4a", 0, 0, 0], ["Se", "8f", 0, 0.3665, 0.5395], ["S", "4c", 0, 0.9404, 0.25]], "relaxed_in": "r²SCAN", "starting_structure": "a calculated one from the Open Quantum Materials Database"}, "values": {"sites": {"Na": {"Vzz_1e21_V_per_m2": 0.16, "asymmetry": 0.93, "isotope": "23Na", "quadrupole_coupling_size_MHz": 0.413, "highest_NQR_line_MHz": 0.235}, "Cu": {"Vzz_1e21_V_per_m2": -0.44, "asymmetry": 0.53, "Vzz_axis": "along c", "isotope": "63Cu", "quadrupole_coupling_size_MHz": 2.35, "highest_NQR_line_MHz": 1.23}, "Mn": {"Vzz_1e21_V_per_m2": 2.12, "asymmetry": 0.11, "isotope": "55Mn", "quadrupole_coupling_size_MHz": 16.9, "highest_NQR_line_MHz": 5.07}, "Se": {"Vzz_1e21_V_per_m2": -12.1, "asymmetry": 0.15}, "S": {"Vzz_1e21_V_per_m2": 7.03, "asymmetry": 0.62, "isotope": "33S", "quadrupole_coupling_size_MHz": 11.8, "highest_NQR_line_MHz": 6.26}}}, "ground_state": {"method": "r²SCAN", "program": "dft", "energy_above_hull_meV_per_atom": 50, "magnetic_order": "ferromagnetic"}, "notes_on_the_results": {"notes": ["At Cu, a coarser mesh of k-points changes the gradient by 8%.", "By Löwdin's projections, Cu's d orbitals hold 9.68 electrons, and dxy + dx²−y² − (dxz + dyz)/2 − dz² is −0.01, with z along the axis of Vzz. These counts move charge from anions to cations, so they compare only between sites with like neighbours, and to about 0.03 electron. A positive imbalance makes Vzz more positive, but uneven p orbitals, which aren't counted, often outweigh it.", "At Na, Mn, Se and S, a coarser mesh of k-points may change the gradient by up to a quarter, or by 0.04 × 10²¹ V/m² where it is small.", "Where the asymmetry is near 1, Vzz's sign and axis say little."]}, "run_times": {"this_property": ["r²SCAN single point with electric field gradients, 2 runs (12 atoms, spin-polarised): 50 s (432 k-points) and 77 s (900 k-points) on 16 vCPUs (Intel Xeon).", "r²SCAN single point (12 atoms, 432 k-points, spin-polarised): 1.8 min on 16 vCPUs (Intel Xeon).", "Together these used 63 vCPU-minutes."]}}